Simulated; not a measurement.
{"step": "MoBr2* → MoBr* + Br*", "face": "β-Mo₂N(001)", "about": "Part of a network of reactions for the thermal atomic layer deposition of Mo2N on itself. The slab was cut from the crystal at rev-vdW-DF2's lattice (a = 4.244, c = 7.987 Å), and is 10.3 Å thick, with its lowest 67% of atoms held and Mo and N outermost. In rev-vdW-DF2 it had the lowest surface energy of 12 endings with the film's own formula, of 8 low-index faces that aren't polar, each in its smallest cell. In rev-vdW-DF2's tests of this slab with Cl, CO and an adatom, a finer k-mesh than the energies' moved an energy of adsorption by up to 0.03 eV (1.3%), a wider cell (where the site was the same) by 0.01 eV (0.4%), and more held layers by 0.01 eV (0.6%), where the percentages are of those energies' mean size. In rev-vdW-DF2 3.5% of the bulk crystal's phonon modes are imaginary, down to 125i cm⁻¹, so it may distort, though this slab didn't. By that functional's static energies this ending would take up more N wherever the film is stable, so a lone fragment here binds to a face that would probably be partly covered. Vibrations are taken on a rigid slab, so by the reduced mass the stretch of a bond to one of its N, other than H's, can be a quarter or more too low. The film is taken to be this form of the crystal, though it may grow in another, or be amorphous.", "method": "Plane-wave PAW DFT in our DFT code. rev-vdW-DF2 made the structures and vibrations, from starts that learned potentials proposed, and r²SCAN+rVV10, optB88-vdW and RPBE are single points on those structures. optB88-vdW is close kin to rev-vdW-DF2, so their agreement shows little, and RPBE has no dispersion, so it binds large fragments too weakly. A star marks what is adsorbed. Each fragment is alone in its cell on a clean face, where a film that grows is crowded and rough. Energies are electronic, with no zero-point energy unless they say so. The slab is Mo72N36, with its lowest 72 atoms held, in a cell of 1.08 nm² by 25 Å, with a dipole correction. Its k-mesh is 2×2 shifted for structures and 3×3 shifted for energies, which are extrapolated from a Gaussian smearing of 0.2 eV. Each energy had a search for lower electronic states. rev-vdW-DF2's also tested for a magnet, and the other methods have spin only where it found one. Wavenumbers are with the slab held still, so by the reduced mass the stretch of a bond to one of its atoms is too low, by up to about half where that atom is much the lighter. Reactants and products are each at their lowest found, and apart, from runs that aren't among those timed here. Atoms count as bonded within 1.22 times the sum of their covalent radii plus 0.1 Å, and hollows of different stacking aren't told apart.", "search": "The learned potential PET-MAD began 18 scans and 40 guesses with the bonds half made, and refined the lowest, which it also tried at 24 other places. Another learned potential climbed from 32 copies of the lowest tops. DFT tried 4 of the lowest paths, and a lower one may exist. Moves between sites and conformers are taken to be faster than the step. One calculator jumped between all these structures, which is the likely cause of any warning on its trajectory's energy.", "known_errors": ["Against 15 barriers of small molecules on Ru, Rh, Ir and NiAl, derived from measurements (three are those of functionals that match molecular beams, one of them RPBE), the mean absolute error was 0.41 eV (46% of the mean size) in rev-vdW-DF2, 0.50 (55%) in r²SCAN+rVV10, 0.35 (39%) in optB88-vdW and 0.16 (18%) in RPBE. On average rev-vdW-DF2 put the 7 from the gas 0.56 eV (77%) too low, the 5 splittings on the surface 0.29 eV (31%) too low and the 3 recombinations 0.28 eV (22%) too high. In rev-vdW-DF2, 29 differences between them of over 0.2 eV (0.87 on average) were 58% off, and 86% had the right sign. So rev-vdW-DF2 missed our pass mark (0.2 eV and 25%, with differences under 50% off and 85% right in sign). RPBE met it. Trends between faces are barely tested. No measured case had a halogen, a precursor or a large ligand, or was on Mo or a silicide.", "In all 26 whole reactions that were checked against tabulated enthalpies (of metal halides, carbonyls and RuO₄), all four methods put the way from the gaseous precursor to the film too far uphill, by a mean 1.6 to 1.9 eV a molecule (47% to 57% of the mean size). Their spread doesn't show this error, and how it's shared among the steps is unknown.", "A random 162 steps were searched again on PET-MAD alone, about three times as hard and from another seed. In rev-vdW-DF2 its top was over 0.1 eV lower (about 14% of a typical barrier) in 24, and that much higher in 11. Only 10 of the lower ones were converged saddles that lead to the products, and those were at most 0.5 eV lower.", "As a test of the program alone, VASP made r²SCAN+rVV10 single points on the same structures for 1099 steps of smaller fragments without spin. Its barriers differed from our DFT code's by a mean 0.004 eV (0.6% of their mean size), and by at most 0.03."], "outcome": "The top is a saddle that was converged on DFT's forces, with a negative curvature along its mode. DFT relaxations from its two sides gave the structures before and after it. Those could stop at 0.05 eV/Å, so either may be a shelf and no true minimum.", "top_above_the_reactants_eV": {"rev-vdW-DF2": 0.38, "r²SCAN+rVV10": 0.33, "optB88-vdW": 0.43, "RPBE": 0.51, "range": "0.18 eV, 44% of their mean size (0.10 eV without RPBE)"}, "reaction_energy_eV": {"rev-vdW-DF2": 0.09, "r²SCAN+rVV10": 0.17, "optB88-vdW": 0.15, "RPBE": 0.04, "range": "0.13 eV, 116% of their mean size (0.08 eV without RPBE)", "signs": "agree"}, "rates": {"about": "By transition-state theory, at kT/h over the highest in free energy of the top and the two sides, with no tunnelling, diffusion or count of equivalent paths. Where two fragments meet, a constant is per site, and is to be multiplied by both coverages. The adsorbate's atoms vibrate harmonically on a rigid slab, with imaginary modes and those under 50 cm⁻¹ raised to that, which understates the entropy of what is loosely bound.", "°C": [200, 300, 400], "forward": {"rev-vdW-DF2_zero_point_change_to_the_top_eV": -0.01, "rev-vdW-DF2_prefactor_over_the_top_at_300_°C_per_s": "4.1e+12", "log10_rate_constant_per_s": {"rev-vdW-DF2": [8.7, 9.4, 9.9], "r²SCAN+rVV10": [9.2, 9.8, 10.2], "optB88-vdW": [8.2, 8.9, 9.5], "RPBE": [7.3, 8.3, 8.9], "range": [1.9, 1.5, 1.3], "range_without_RPBE": [1.0, 0.9, 0.7]}}, "backward": {"rev-vdW-DF2_zero_point_change_to_the_top_eV": 0.0, "rev-vdW-DF2_prefactor_over_the_top_at_300_°C_per_s": "7.8e+11", "log10_rate_constant_per_s": {"rev-vdW-DF2": [8.8, 9.4, 9.8], "r²SCAN+rVV10": [10.2, 10.5, 10.7], "optB88-vdW": [8.9, 9.5, 9.8], "RPBE": [7.0, 7.9, 8.5], "range": [3.2, 2.6, 2.2], "range_without_RPBE": [1.4, 1.1, 0.9]}}}, "in_rev-vdW-DF2": {"apart": {"MoBr2*": "Mo to 4 Mo; Br to 1 Mo (×2)", "MoBr*": "Mo to 5 Mo", "Br*": "Br to 4 Mo"}, "along_the_path": {"before": {"eV_against_the_top_on_the_structures_mesh": -0.28, "parting_Mo1–Br3_Å": 2.58, "bonded": "Mo to 5 Mo; Br to 1 Mo (×2)"}, "top": {"eV_against_the_top_on_the_structures_mesh": 0.0, "parting_Mo1–Br3_Å": 3.19, "bonded": "Mo to 5 Mo; Br to 1 Mo; Br to 2 Mo"}, "after": {"eV_against_the_top_on_the_structures_mesh": -0.2, "parting_Mo1–Br3_Å": 4.23, "bonded": "Mo to 5 Mo; Br to 1 Mo; Br to 4 Mo"}}, "at_the_top": {"bonds_to_the_slab_Å": {"Mo1–Mo(s)": [2.32, 2.59, 2.62, 2.82, 3.2], "Br2–Mo(s)": [2.67], "Br3–Mo(s)": [2.6, 3.06]}, "own_bonds_Å": {"Mo1–Br2": 2.59}, "bader_charge_e": -0.7, "bader_charges_e": {"Mo1": 0.35, "Br2": -0.51, "Br3": -0.54}, "work_function_eV": {"clean": 4.15, "with_it": 4.5}, "d_band_centre_of_the_bonded_atoms_when_clean_eV": -0.32, "largest_move_of_a_slab_atom_Å": 0.26, "wavenumbers_cm-1": "58i 53 57 79 96 132 160 176 217", "structure_Å": "Mo1 0.00 0.00 1.17; Br2 1.41 -1.73 2.48; Br3 -1.99 2.31 2.12; Mo(s) -0.16 -0.33 -2.01; Mo(s) 1.38 1.18 -0.26; Mo(s) -1.65 -1.80 -0.25; Mo(s) 1.29 -1.83 -0.19; Mo(s) -1.82 1.19 -0.23; Mo(s) -1.65 4.11 -0.33"}}, "run_times": ["a search for a fragment's poses with the learned potential PET-MAD (111 atoms): 627 s on 16 vCPUs (Intel Xeon).", "a search for a step's saddles with the learned potential PET-MAD (111 atoms): 815 s on 16 vCPUs (Intel Xeon).", "rev-vdW-DF2 search for a saddle and its ends in our DFT code, with the learned potential PET-MAD choosing the steps, 2 runs (111 atoms): 1,237 to 1,290 s each on 16 vCPUs (AMD EPYC, Intel Xeon).", "rev-vdW-DF2 relaxation of a slab in our DFT code (108 atoms): 56 s on 16 vCPUs (AMD EPYC).", "rev-vdW-DF2 single point on a slab in our DFT code, with a search for lower electronic states, 3 runs (108 to 111 atoms): 35 to 824 s each on 16 vCPUs (AMD EPYC, Intel Xeon).", "r²SCAN+rVV10 single point on a slab in our DFT code, with a search for lower electronic states, 2 runs (108 to 111 atoms): 271 to 332 s each on 16 vCPUs (AMD EPYC, Intel Xeon).", "optB88-vdW single point on a slab in our DFT code, with a search for lower electronic states, 2 runs (108 to 111 atoms): 73 to 247 s each on 16 vCPUs (AMD EPYC, Intel Xeon).", "RPBE single point on a slab in our DFT code, with a search for lower electronic states, 2 runs (108 to 111 atoms): 180 to 208 s each on 16 vCPUs (Intel Xeon).", "searches for saddles and their ends with a learned potential, and not DFT (111 atoms): 16 s on one shared H100.", "rev-vdW-DF2 force constants of an adsorbate by finite differences in our DFT code (111 atoms): 284 s on 16 vCPUs (AMD EPYC)."]}